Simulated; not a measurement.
{"material": "amorphous SiO₂/largely crystalline HfO₂ with an oxide layer of 75% Dy and 25% B", "family": "dipole layers between amorphous silica and largely crystalline hafnia", "design": {"dopant": "Dy", "codopant": "B", "share": 25}, "added_cations_1e14_per_cm2": {"B": 1.81, "Dy": 5.44}, "method": "Learned potentials made this structure. NEP89 quenched the two films, and PET-MAD relaxed them, and then, with every mass set to 25 u, melted the middle of the stack at 5000 K, held it at 3200 K for 4.5 ps, cooled it to 1400 K in 9 ps and then to 100 K, and relaxed it. r²SCAN in our DFT code at 500 eV (PAW, Γ point, dipole correction) then relaxed it for up to 12 steps, towards 0.12 eV/Å. Atoms tagged 0 stayed where the potentials put them, and those tagged 2 moved as one body. The undoped stacks' and crystalline oxides' values were calculated beforehand in our DFT code, with the same PAW files. A threshold shift is the vacuum step of a blank, which is the same stack with a layer of HfO₂, less this stack's. The learned potential is poor for open 4f shells, so it melted Y in place of Dy, and only the DFT relaxation tells the two apart. There Dy is trivalent, with its 4f electrons held in the core, so their levels are left out of the gap.", "check_against_measurements": "This method missed its check: for six elements, differences between mean shifts were 0.32 V off, where 0.25 was allowed and predicting no change gives 0.44. That supports a large change's direction, and not its size. The other quantities are unchecked. No measured shift was compared for B. Measured with Dy alone, in other stacks: about −0.25 V from a 1 nm cap, of which an unknown share reached the interface (Van Elshocht et al., Journal of Vacuum Science and Technology B 27, 209, 2009).", "limits": "There is no silicon channel, gate metal or fixed charge, and the layer was put at the interface by hand. The potentials have no explicit long-range electrostatics. PET-MAD's energies favour large dipoles more than r²SCAN's do, so it probably exaggerates differences between layers. The slab's free faces can set its gap. The melt's height is fixed by an assumed volume for each oxide, which the added thickness mostly repeats.", "note": "This is one small glass. Its step scatters from glass to glass by 0.6 to 1.2 V, depending on the layer, so only the mean of many is a prediction. A state's shares are as our DFT code divides it among the atoms, and another division would give other shares.", "caution": "Some of these results are doubtful; see the notes after them.", "zero_of_the_shifts": "The blank only adds HfO₂ to HfO₂, which should shift nothing, yet its vacuum step lies 0.26 ± 0.05 V from that of the stack with no layer, for an unknown cause. So the zero of these shifts is unsure by about that much, and those from the blank were mostly more negative than the measured ones. This layer's mean shift is negative from the blank and positive from the stack with no layer, so the calculation doesn't show which way it moves a threshold.", "threshold_shift_of_all_cells_V": {"mean": -0.259, "standard_error": 0.069, "cells": 128, "mean_from_the_stack_with_no_layer": 0.006}, "r2SCAN": {"vacuum_step_hafnia_less_silica_eV": -0.556, "slab_gap_eV": 4.37, "highest_filled_state_shares": {"O": 0.96, "Si": 0.0, "Hf": 0.04, "Dy": 0.0, "B": 0.0}, "lowest_empty_state_shares": {"O": 0.42, "Si": 0.0, "Hf": 0.58, "Dy": 0.0, "B": 0.0}, "threshold_shift_V": -0.498, "largest_force_left_eV_per_angstrom": 0.117, "dopants": {"B": {"effective_coordination_number": 2.93, "oxygen_bond_angstrom": 1.372, "share_of_its_oxygens_on_Si": 0.17, "share_of_its_oxygens_on_Hf": 0.67}, "Dy": {"effective_coordination_number": 5.09, "oxygen_bond_angstrom": 2.247, "share_of_its_oxygens_on_Si": 0.16, "share_of_its_oxygens_on_Hf": 0.76}}, "Si_O_Si_bridges": 46, "oxygens_on_one_Si": 4, "O_O_bonds": 0}, "structure_from_the_learned_potentials": {"cell_angstrom": [10.5, 10.5, 29.0], "elements": "O Si O O O Si Si Si Si O O Si O O Si O O Si O O O Si O O O O O Si Si Si O O O O O Si O Si O Si O O O Si Si O O O Si Si O O Si O Si O O O O O O Si O O Si O O O O O O Si Hf O O Hf O Hf O Hf O O Hf O Hf O O O O O Hf Hf Hf O O Hf O O O Hf O Hf O Hf O O O O Hf Hf Hf Hf O Hf O O O Hf O O O O O Hf O Hf O O O O Hf O O O O Hf O O O O O Hf O O O Dy O O B O O O O Dy Dy O Dy O O Dy O O B Dy", "tags": "00010110100001111010110111100011010001011100000110011110100001100101011122221121112222111111222122112222111122111222211221212211111221112122221111111111111111111111", "positions_angstrom": [[9.705, 2.914, 5.301], [5.353, 4.503, 6.712], [2.316, 9.972, 5.826], [6.127, 3.649, 10.597], [0.91, 6.389, 7.641], [9.012, 6.2, 12.087], [6.609, 9.533, 11.019], [0.956, 6.766, 6.042], [1.442, 7.079, 11.75], [6.154, 0.969, 7.907], [7.594, 1.298, 5.739], [10.492, 2.656, 8.451], [0.578, 3.699, 7.356], [7.374, 8.74, 9.846], [4.877, 2.679, 11.003], [1.464, 7.169, 10.115], [1.733, 10.147, 10.458], [9.18, 1.547, 6.078], [5.381, 10.165, 10.173], [6.654, 5.392, 6.332], [1.024, 3.636, 11.673], [1.468, 9.972, 12.075], [1.204, 1.643, 8.829], [2.221, 0.535, 12.965], [5.281, 6.091, 13.084], [7.726, 0.05, 11.615], [9.062, 4.573, 12.057], [7.882, 5.614, 7.338], [3.874, 9.891, 6.362], [2.011, 6.292, 8.827], [10.498, 6.746, 12.432], [6.298, 6.255, 9.938], [5.508, 2.968, 6.195], [2.417, 5.784, 12.11], [10.183, 0.298, 5.728], [0.75, 9.684, 6.291], [4.953, 0.424, 5.66], [7.585, 7.2, 9.579], [9.308, 1.839, 7.676], [2.317, 4.431, 11.143], [9.759, 0.225, 9.887], [6.948, 2.192, 14.095], [0.666, 5.363, 5.219], [6.073, 1.426, 6.342], [3.725, 6.947, 6.524], [9.153, 5.271, 6.493], [5.13, 4.514, 8.333], [2.25, 4.842, 9.569], [9.948, 3.403, 11.348], [10.303, 4.247, 6.034], [4.221, 5.457, 6.067], [9.876, 3.417, 9.732], [0.77, 0.121, 9.255], [5.985, 7.865, 14.845], [6.302, 4.711, 9.419], [3.804, 10.355, 7.926], [9.452, 1.981, 11.895], [2.442, 7.147, 5.588], [4.506, 8.368, 6.287], [0.769, 9.697, 7.924], [0.193, 8.203, 5.825], [6.271, 7.307, 13.307], [6.148, 8.53, 12.216], [7.91, 7.113, 7.988], [4.909, 0.551, 8.876], [1.965, 8.442, 12.403], [7.689, 4.542, 8.559], [4.371, 1.87, 9.695], [3.37, 6.848, 8.121], [4.714, 2.976, 14.257], [8.751, 6.703, 10.581], [9.285, 0.432, 11.435], [0.987, 6.592, 23.342], [0.979, 2.59, 21.774], [0.987, 5.115, 21.958], [4.485, 1.338, 23.355], [7.109, 4.686, 15.848], [1.13, 8.36, 19.53], [2.736, 5.441, 23.775], [0.673, 1.898, 19.709], [4.711, 8.642, 17.811], [7.477, 3.264, 17.865], [6.234, 4.001, 22.248], [6.237, 0.19, 23.781], [0.983, 1.335, 23.354], [7.983, 10.368, 21.96], [3.674, 10.046, 15.715], [4.468, 1.156, 17.909], [6.103, 8.966, 20.109], [0.875, 3.288, 18.273], [4.399, 7.724, 19.685], [4.419, 2.478, 19.538], [7.985, 6.591, 23.345], [4.482, 7.839, 21.767], [0.985, 10.37, 21.953], [7.767, 2.675, 15.857], [2.734, 2.632, 23.729], [7.98, 2.591, 21.769], [6.254, 1.367, 19.759], [1.104, 7.027, 16.539], [6.237, 7.881, 23.722], [7.984, 1.34, 23.353], [4.486, 10.366, 21.966], [2.735, 4.0, 22.253], [9.908, 3.822, 20.175], [2.718, 7.024, 15.203], [10.048, 8.155, 16.099], [2.742, 3.894, 20.183], [6.235, 9.253, 22.25], [9.734, 9.256, 22.239], [2.712, 0.127, 17.735], [0.835, 3.488, 16.253], [1.789, 1.405, 16.482], [4.486, 6.586, 23.35], [2.729, 7.884, 23.72], [9.727, 2.636, 23.731], [7.981, 7.841, 21.76], [1.299, 5.047, 19.404], [2.638, 1.41, 19.511], [9.736, 5.446, 23.772], [4.484, 5.115, 21.959], [9.299, 1.279, 19.17], [9.735, 7.886, 23.71], [4.223, 8.183, 15.929], [4.482, 2.587, 21.77], [2.734, 9.252, 22.245], [2.588, 6.648, 19.76], [2.205, 3.601, 14.842], [4.566, 5.744, 16.603], [2.886, 9.214, 20.114], [6.358, 4.973, 17.872], [9.736, 0.192, 23.77], [6.235, 5.44, 23.773], [9.771, 8.812, 20.146], [0.84, 10.401, 18.664], [7.838, 2.568, 19.696], [2.73, 0.189, 23.774], [2.104, 8.529, 17.512], [7.984, 5.118, 21.957], [0.987, 7.84, 21.756], [6.232, 2.632, 23.724], [9.733, 4.003, 22.254], [6.207, 3.899, 20.044], [0.342, 6.691, 18.536], [4.364, 3.94, 18.014], [3.052, 1.468, 14.647], [7.977, 6.145, 17.864], [7.919, 6.758, 13.224], [3.704, 4.961, 17.366], [7.622, 0.861, 16.71], [3.642, 3.614, 11.525], [9.704, 2.563, 15.684], [2.338, 5.181, 17.424], [9.463, 10.252, 17.306], [7.896, 7.61, 19.521], [7.941, 8.999, 17.924], [6.225, 10.324, 18.205], [10.46, 5.364, 15.97], [5.406, 1.852, 12.287], [3.802, 5.076, 14.257], [10.327, 10.032, 12.305], [5.77, 6.398, 19.216], [5.744, 2.379, 13.556], [8.491, 6.461, 15.838]]}, "structure_after_r2SCAN": {"cell_angstrom": [10.5, 10.5, 29.0], "elements": "O Si O O O Si Si Si Si O O Si O O Si O O Si O O O Si O O O O O Si Si Si O O O O O Si O Si O Si O O O Si Si O O O Si Si O O Si O Si O O O O O O Si O O Si O O O O O O Si Hf O O Hf O Hf O Hf O O Hf O Hf O O O O O Hf Hf Hf O O Hf O O O Hf O Hf O Hf O O O O Hf Hf Hf Hf O Hf O O O Hf O O O O O Hf O Hf O O O O Hf O O O O Hf O O O O O Hf O O O Dy O O B O O O O Dy Dy O Dy O O Dy O O B Dy", "tags": "00010110100001111010110111100011010001011100000110011110100001100101011122221121112222111111222122112222111122111222211221212211111221112122221111111111111111111111", "positions_angstrom": [[9.705, 2.914, 5.301], [5.353, 4.503, 6.712], [2.316, 9.972, 5.826], [6.151, 3.618, 10.569], [0.91, 6.389, 7.641], [9.148, 6.198, 11.979], [6.679, 9.569, 10.969], [0.956, 6.766, 6.042], [1.558, 7.1, 11.718], [6.154, 0.969, 7.907], [7.594, 1.298, 5.739], [10.492, 2.656, 8.451], [0.578, 3.699, 7.356], [7.457, 8.754, 9.824], [4.894, 2.659, 10.959], [1.503, 7.194, 10.09], [1.764, 10.094, 10.386], [9.18, 1.547, 6.078], [5.427, 10.173, 10.144], [6.654, 5.392, 6.332], [1.081, 3.665, 11.64], [1.526, 9.979, 12.007], [1.204, 1.643, 8.829], [2.296, 0.611, 12.77], [5.545, 6.057, 12.796], [7.777, 0.09, 11.582], [9.127, 4.577, 12.017], [7.882, 5.614, 7.338], [3.874, 9.891, 6.362], [2.011, 6.292, 8.827], [10.623, 6.718, 12.37], [6.357, 6.258, 9.949], [5.508, 2.968, 6.195], [2.55, 5.814, 12.029], [10.183, 0.298, 5.728], [0.75, 9.684, 6.291], [4.953, 0.424, 5.66], [7.638, 7.208, 9.573], [9.308, 1.839, 7.676], [2.372, 4.445, 11.115], [9.779, 0.23, 9.873], [7.29, 2.247, 13.652], [0.666, 5.363, 5.219], [6.073, 1.426, 6.342], [3.725, 6.947, 6.524], [9.153, 5.271, 6.493], [5.13, 4.514, 8.333], [2.263, 4.836, 9.539], [10.013, 3.4, 11.332], [10.303, 4.247, 6.034], [4.221, 5.457, 6.067], [9.887, 3.428, 9.721], [0.779, 0.12, 9.24], [6.216, 7.826, 14.666], [6.312, 4.718, 9.42], [3.804, 10.355, 7.926], [9.568, 1.973, 11.884], [2.442, 7.147, 5.588], [4.506, 8.368, 6.287], [0.769, 9.697, 7.924], [0.193, 8.203, 5.825], [6.454, 7.298, 13.142], [6.215, 8.56, 12.134], [7.91, 7.113, 7.988], [4.909, 0.551, 8.876], [2.054, 8.47, 12.368], [7.689, 4.542, 8.559], [4.346, 1.866, 9.664], [3.37, 6.848, 8.121], [5.122, 3.066, 14.179], [8.872, 6.684, 10.474], [9.344, 0.436, 11.429], [1.404, 6.622, 22.839], [1.396, 2.62, 21.271], [1.404, 5.145, 21.455], [4.902, 1.368, 22.852], [7.498, 4.749, 15.446], [1.524, 8.365, 19.045], [3.154, 5.472, 23.271], [1.077, 1.874, 19.225], [5.027, 8.791, 17.422], [7.86, 3.244, 17.389], [6.652, 4.032, 21.745], [6.654, 0.22, 23.278], [1.4, 1.365, 22.851], [8.4, 10.399, 21.457], [3.999, 10.056, 15.277], [4.876, 1.198, 17.417], [6.539, 8.995, 19.609], [1.253, 3.276, 17.812], [4.791, 7.75, 19.216], [4.816, 2.488, 19.05], [8.402, 6.621, 22.842], [4.899, 7.869, 21.264], [1.402, 10.4, 21.45], [8.149, 2.713, 15.413], [3.151, 2.662, 23.226], [8.397, 2.622, 21.266], [6.665, 1.381, 19.271], [1.427, 6.986, 16.089], [6.655, 7.911, 23.219], [8.401, 1.37, 22.85], [4.903, 10.396, 21.463], [3.152, 4.03, 21.75], [10.317, 3.843, 19.685], [2.998, 6.985, 14.759], [10.457, 8.2, 15.654], [3.149, 3.912, 19.68], [6.652, 9.283, 21.747], [10.151, 9.286, 21.736], [3.138, 0.119, 17.303], [1.173, 3.474, 15.803], [2.182, 1.437, 16.077], [4.903, 6.616, 22.846], [3.146, 7.914, 23.217], [10.144, 2.666, 23.228], [8.398, 7.871, 21.257], [1.672, 5.036, 18.947], [3.044, 1.41, 19.042], [10.153, 5.476, 23.269], [4.901, 5.145, 21.456], [9.698, 1.266, 18.666], [10.152, 7.917, 23.207], [4.416, 8.182, 15.621], [4.899, 2.618, 21.266], [3.151, 9.282, 21.742], [2.997, 6.663, 19.26], [2.508, 3.583, 14.381], [4.89, 5.82, 16.222], [3.278, 9.245, 19.612], [6.75, 4.968, 17.455], [10.153, 0.222, 23.267], [6.652, 5.47, 23.27], [10.167, 8.844, 19.64], [1.244, 10.378, 18.162], [8.255, 2.559, 19.207], [3.148, 0.22, 23.27], [2.54, 8.472, 17.01], [8.402, 5.149, 21.454], [1.404, 7.871, 21.253], [6.649, 2.662, 23.221], [10.15, 4.034, 21.75], [6.631, 3.93, 19.534], [0.723, 6.69, 18.09], [4.746, 3.95, 17.55], [3.436, 1.501, 14.282], [8.415, 6.066, 17.53], [8.1, 6.841, 13.073], [4.064, 4.978, 16.95], [8.015, 0.874, 16.212], [3.702, 3.63, 11.501], [10.073, 2.538, 15.203], [2.693, 5.149, 16.96], [9.854, 10.254, 16.774], [8.291, 7.648, 19.04], [8.324, 8.929, 17.324], [6.639, 10.345, 17.707], [10.76, 5.365, 15.558], [5.387, 1.788, 12.23], [4.08, 5.098, 14.004], [10.388, 10.014, 12.275], [6.158, 6.453, 18.714], [6.012, 2.423, 13.368], [8.812, 6.583, 15.53]]}, "notes_on_the_results": {"known_limit": "Where our DFT code holds a lanthanide's 4f shell in the core, it uses pslibrary's PAW files with an added f projector. That projector was set by agreement with VASP, so a repeat in VASP isn't wholly independent. "}, "run_times": ["melt and quench of 2 cells with the learned potential PET-MAD, 64 runs (164 atoms): 3,274 to 5,510 s each on 4 vCPUs (AMD EPYC).", "r²SCAN relaxation in our DFT code, 128 runs (164 atoms): 138 to 979 s each on 16 vCPUs (AMD EPYC, Intel Xeon).", "HSE06 single point in our DFT code, 4 runs (164 atoms): 504 to 807 s each on 16 vCPUs (AMD EPYC)."]}